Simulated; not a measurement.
{"formula": "SnVF5", "space_group": "Immm", "property": "band gap", "method": {"name": "HSE06, without phonons or spin–orbit coupling, but for the values that name the coupling", "program": "dft", "known_error": "In our tests on 44 magnetic insulators of 3d metals, HSE06 missed the measured gap, mostly an edge of absorption, by 0.7 eV on average, and was usually too wide."}, "notes": ["Whether the gap is direct is judged in the zone of the magnetic cell, which is twice as large as the crystal's primitive cell and folds its bands.", "Excitations within a partly filled d shell can absorb light far below this gap.", "That is with the moments along c, and is only an estimate, since a magnet's band edges may be other states in the two methods.", "The remaining notes are on the crystal's structure and ground state.", "r²SCAN+U can choose the wrong magnetic order, or give one to a crystal that really has none."], "structure": {"cell": {"a": 4.002, "b": 6.743, "c": 8.415}, "sites": [["Sn", "2a", 0, 0, 0], ["V", "2c", 0.5, 0.5, 0], ["F", "2d", 0.5, 0, 0.5], ["F", "4h", 0, 0.2877, 0.5], ["F", "4i", 0, 0, 0.274]], "relaxed_in": "r²SCAN+U (U = 1 eV on V)", "starting_structure": "a calculated one from the Alexandria database"}, "values": {"band_gap_eV": 3.42, "gap_type": "indirect", "least_direct_gap_eV": 3.47, "band_gap_with_spin_orbit_eV": 3.42, "sizes_of_the_largest_moments_within_atomic_spheres_μB": {"V": 1.53}}, "ground_state": {"method": "r²SCAN+U", "program": "dft", "energy_above_hull_meV_per_atom": 74, "band_gap_eV": 1.78, "band_gap_with_spin_orbit_eV": 1.78, "magnetic_order": "antiferromagnetic"}, "notes_on_the_results": {"notes": ["Spin–orbit coupling doesn't change the gap in r²SCAN+U on this structure, and so is taken not to change HSE06's."]}, "run_times": {"this_property": ["HSE06 single point with band energies (14 atoms, 36 k-points, bands at 4 k-points, spin-polarised): 22 s on 16 vCPUs (AMD EPYC)."]}}